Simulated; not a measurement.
{"defect": "interstitial O", "stack": "amorphous HfO₂ between TiN(001) electrodes with 5.2 more O per nm²", "series": ["Interstitial O, in a stack of amorphous HfO₂ between TiN(001) electrodes with 5.2 more O per nm², by its depth", "Interstitial O at the interface, for amorphous HfO₂ between electrodes, by the electrode", "Interstitials at interface 2, in a stack of amorphous HfO₂ between TiN(001) electrodes with 5.2 more O per nm², by the element"], "model": "The clean cell has 301 atoms and an area of 116 Å², with sides of 10.8 and 10.8 Å. It repeats the electrode and the oxide with no vacuum, so it's a shorted capacitor with two interfaces, whose outer planes of metal are 20.0 Å apart. The electrode is 5 atomic planes of rock-salt TiN(001). It has r²SCAN's lattice. The oxide has 6 O atoms beyond its formula for each interface. So thin a glass lies partly in layers along the electrodes. In r²SCAN this glass's bands lie about 0.3 eV higher in its middle than near its faces, which a charged defect feels, and which the given edges average out. The learned potential PET-MAD melted the oxide and cooled it over 19 ps to its bulk's density, with springs that kept the electrode whole and the layers from mixing. r²SCAN took the lowest of 3 such stacks, tried 14 local disturbances on it (none of the last round lowered it by over 0.06 eV), and relaxed its atoms and period. It is one model, and a real interface has many structures. A barrier comes from a straight line through the oxide's inner potentials, extended towards the metal, though in a glass they can bend. ", "method": "Plane-wave PAW DFT, with waves that fade out about a cutoff of 510 eV and end at 561, a shifted 2×2×1 k-mesh and 0.2 eV of Gaussian smearing, extrapolated to none. The meta-GGA r²SCAN relaxed all the atoms. The screened hybrid HSE06, the meta-GGA LAK and the GGA PBEsol are single points on its structures. Each functional's last run had a search for lower electronic states, and a free spin unless a note says otherwise. A hybrid gives the oxide the widest gap of these, and is the least suited to the metal. The learned potential PET-MAD tried it in 14 voids of this region, and relaxed 39 more starts around the best. r²SCAN relaxed 3 of the resulting forms. Before r²SCAN's lowest form was chosen, another learned potential relaxed 64 distortions of the best so far, which gave no new form to try. The lattice is the clean stack's. Every formation energy includes r²SCAN's step to a 4×4×1 mesh, which is −0.08 eV. The oxide's band edges are its bulk's in the same functional, lined up by the potential at its inner atoms. A glass's lie in the tails of its bands. The cell is neutral, so any charge on the defect comes from the electrodes, whose Fermi level sets it. Every value is for this cell's 8.6 × 10¹³ defects per cm², with no correction to a lone defect. Inside the oxide that density favours smaller charges, lowers a positive defect's levels and raises a negative one's. No value has vibrations or temperature.", "known_errors": "Against 10 measured barriers for electrons, in stacks with stoichiometric interfaces, HSE06 was 1.34 eV off on average (42% of their size), mostly too low. That failed our check, as it did no better between like cases than predicting no change. Against 8 measured barriers for electrons, in stacks with oxidised interfaces, HSE06 was 0.80 eV off on average (25% of their size), mostly too low. That failed our check, as it did no better between like cases than predicting no change. A defect's shift of the barrier had the measured sign in 9 of 9 cases in HSE06, as a median over sites, though 7 of those medians were under 0.1 eV. No formation energy or size of a shift was checked. Where this model's barriers differ from a real gate's, a defect inside the oxide can take another charge there, and its energy differs by about its charge times that. In r²SCAN, doubling the cell's area (at one k-point) lowered the formation energies of charged defects inside the oxide by 0.07 to 0.21 eV in HfO₂ (four cases, averaging 3.5% of their mean size) and by 0.4 to 0.5 eV in SiO₂ (three, 23%). It moved two in amorphous Al₂O₃ by −0.1 and +0.7 eV, the second of which had rebuilt the small cell's glass, and two at an interface by up to 0.06 eV. A harder search, from other random starts, agreed within 0.02 eV in 22 of 23 sampled cases, and lowered one O vacancy in a glass by 1.4 eV (23%). Both used only PET-MAD. Further starts from another learned potential lowered 5 of 50 cases by over 0.1 eV, by a median of 0.4 eV (19%) and up to 4.8, and the method says whether this case had those. No search annealed, so a lower form can still be missed, above all in a glass.", "notes": ["In r²SCAN the bonding also changed over 5 Å from the defect (Ti12–O222, Ti19–O179 and Hf206–O228), which is particular to this model, and the bands' shifts include that dipole. Atoms there moved by up to 2.5 Å, so in another cell the energy could differ by half an eV or more."], "conventions": "A formation energy exchanges atoms with O₂ molecules. Edges and peaks count from the Fermi level, and the near atoms' places from the defect, with z rising through the oxide from interface 1 to 2. The barrier runs from the Fermi level to the oxide's conduction edge. The bands' shift fades towards a far electrode because the two are shorted. The barrier's shift follows that of the bands back to the nearer interface, and a positive one raises the electrode's effective work function. A peak is one in the density of Kohn–Sham states on the oxide's atoms near the defect, between −5 and +2.8 eV, and isn't a charge transition level. An orbital of both spins that lay wholly on those atoms would count as two states.", "formation_energy_eV": {"HSE06": -1.5, "LAK": -1.62, "r²SCAN": -1.67, "PBEsol": -1.44}, "electron_barrier_of_the_clean_interface_eV": {"HSE06": 3.01, "LAK": 2.66, "r²SCAN": 2.6, "PBEsol": 2.3}, "shift_of_that_barrier_eV": {"HSE06": 0.22, "LAK": 0.22, "r²SCAN": 0.22, "PBEsol": 0.21}, "agreement_of_the_functionals": {"formation_energy": "the same sign in all, with a spread of 0.23 eV, or 15% of its mean size", "shift_of_the_barrier": "the same sign in all, with a spread of 0.01 eV, or 5% of its mean size"}, "relaxed_structure": {"r²SCAN": {"bonds_angstrom": {"O302": {"Ti15": 1.8, "Hf184": 2.17, "Hf171": 2.24}}, "new_bonds_between_host_atoms_angstrom": {"Ti12–O222": 1.91, "Ti19–O179": 1.97, "Ti22–O163": 1.83, "Hf159–O222": 2.22, "O163–Hf256": 2.1}, "broken_bonds_angstrom": {"N1–Ti19": 2.77, "Ti15–O163": 3.34, "Ti22–O222": 3.22, "O163–Hf184": 4.67, "Hf171–O222": 4.45, "Hf206–O228": 2.85}, "largest_move_of_a_host_atom_angstrom": {"within 5 Å": 2.83, "beyond": 2.48}, "near_atoms_angstrom": {"O302": [0.0, 0.0, 0.0], "Ti15": [0.2, -0.14, 1.78], "Hf184": [-0.09, 1.96, -0.93], "Hf171": [-2.05, -0.48, -0.77], "O180": [-0.76, 0.44, -2.26], "O272": [-2.11, 1.53, 0.01], "N23": [-0.21, 1.93, 2.02], "N11": [-1.97, -0.53, 1.97], "O163": [-1.62, -2.34, 0.06], "N4": [2.24, 0.25, 1.94], "N10": [0.58, -2.22, 2.01], "O301": [1.8, 2.5, -0.09], "Ti26": [-2.47, 1.5, 1.85], "Ti24": [1.87, 2.3, 1.73], "O185": [2.77, -2.06, -0.06], "Ti22": [-1.45, -2.63, 1.86], "O274": [-1.88, -1.87, -2.34]}}}, "other_minima_without_the_electronic_search": {"r²SCAN": [{"eV_higher": 1.04, "bonded_to": "two Ti and one Hf"}]}, "electrons": {"HSE06": {"oxide_edges_nearest_the_defect_in_the_clean_stack_eV": {"valence": -2.54, "conduction": 3.01}, "those_edges_as_the_layer_of_defects_shifts_them_eV": {"valence": -2.35, "conduction": 3.21}, "peaks_that_it_adds_in_that_gap": "none found", "bader_electrons_gained_by_the_electrode": -0.95, "bader_charges": {"O302": -1.24, "Ti15": 2.12, "Hf184": 2.74, "Hf171": 2.74}, "their_changes_from_the_clean_stack": {"Ti15": -0.01, "Hf184": 0.0, "Hf171": 0.0}, "spin_on_the_near_atoms_muB": 0.0, "shift_of_the_oxide's_bands_eV_by_distance_from_that_interface": {"4 Å": 0.19, "7 Å": 0.17, "10 Å": 0.17, "13 Å": 0.14, "16 Å": 0.1}}, "LAK": {"oxide_edges_nearest_the_defect_in_the_clean_stack_eV": {"valence": -1.92, "conduction": 2.66}, "those_edges_as_the_layer_of_defects_shifts_them_eV": {"valence": -1.73, "conduction": 2.86}, "peaks_that_it_adds_in_that_gap": "none found", "bader_electrons_gained_by_the_electrode": -0.94, "bader_charges": {"O302": -1.24, "Ti15": 2.12, "Hf184": 2.75, "Hf171": 2.75}, "their_changes_from_the_clean_stack": {"Ti15": 0.0, "Hf184": 0.0, "Hf171": 0.0}, "spin_on_the_near_atoms_muB": 0.0, "shift_of_the_oxide's_bands_eV_by_distance_from_that_interface": {"4 Å": 0.19, "7 Å": 0.16, "10 Å": 0.16, "13 Å": 0.13, "16 Å": 0.1}}, "r²SCAN": {"oxide_edges_nearest_the_defect_in_the_clean_stack_eV": {"valence": -1.84, "conduction": 2.6}, "those_edges_as_the_layer_of_defects_shifts_them_eV": {"valence": -1.65, "conduction": 2.79}, "peaks_that_it_adds_in_that_gap": "none found", "bader_electrons_gained_by_the_electrode": -0.9, "bader_charges": {"O302": -1.21, "Ti15": 2.06, "Hf184": 2.7, "Hf171": 2.7}, "their_changes_from_the_clean_stack": {"Ti15": 0.0, "Hf184": 0.0, "Hf171": 0.01}, "spin_on_the_near_atoms_muB": 0.0, "shift_of_the_oxide's_bands_eV_by_distance_from_that_interface": {"4 Å": 0.19, "7 Å": 0.16, "10 Å": 0.16, "13 Å": 0.13, "16 Å": 0.09}}, "PBEsol": {"oxide_edges_nearest_the_defect_in_the_clean_stack_eV": {"valence": -1.59, "conduction": 2.3}, "those_edges_as_the_layer_of_defects_shifts_them_eV": {"valence": -1.41, "conduction": 2.48}, "peaks_that_it_adds_in_that_gap": "none found", "bader_electrons_gained_by_the_electrode": -0.86, "bader_charges": {"O302": -1.16, "Ti15": 1.95, "Hf184": 2.58, "Hf171": 2.58}, "their_changes_from_the_clean_stack": {"Ti15": 0.0, "Hf184": 0.0, "Hf171": 0.01}, "spin_on_the_near_atoms_muB": 0.0, "shift_of_the_oxide's_bands_eV_by_distance_from_that_interface": {"4 Å": 0.18, "7 Å": 0.15, "10 Å": 0.15, "13 Å": 0.12, "16 Å": 0.09}}}, "run_times": ["survey of an interstitial's places with the learned potential PET-MAD (302 atoms): 231 s on 16 vCPUs (AMD EPYC).", "search of the defect's forms with the learned potential PET-MAD (302 atoms): 530 s on 16 vCPUs (AMD EPYC).", "relaxation with r²SCAN, 5 runs (301 to 302 atoms): 154 to 920 s each on 16 vCPUs (AMD EPYC).", "single point with r²SCAN, 4 runs (301 to 302 atoms): 286 to 1,063 s each on 32 vCPUs (AMD EPYC).", "relaxations with a learned potential, and not DFT (302 atoms): 15 s on one shared H100.", "single point with HSE06, 2 runs (301 to 302 atoms): 246 to 254 s each on one H200.", "single point with LAK, 2 runs (301 to 302 atoms): 704 to 921 s each on 32 vCPUs (AMD EPYC).", "single point with PBEsol, 2 runs (301 to 302 atoms): 621 to 631 s each on 32 vCPUs (AMD EPYC)."]}